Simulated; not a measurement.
{"formula": "Ca3Ni2Pd7", "space_group": "R-3m", "property": "magnetic moments under pressure", "method": {"name": "r²SCAN, from cells of slightly less and more volume with the shape and atoms relaxed, at 0 K", "program": "dft", "known_error": "In our tests of r²SCAN on three strongly magnetic metals, the net moment's fall with pressure was within 12% of the measured one in two of them, but three times too small in YFe₂, and in 29 crystals whose d ln m/d ln V was 1 or more, another meta-GGA found no magnetic order in half, and typically differed by a factor of two in the rest."}, "notes": ["The remaining notes are on the crystal's structure and ground state.", "r²SCAN can give a metal moments that are too large, or that the real one lacks, and can choose the wrong order."], "caution": "The crystal's structure or ground state is in some doubt; see the notes after the results.", "structure": {"cell": {"a": 5.365, "c": 25.41}, "sites": [["Ca", "3a", 0, 0, 0], ["Ca", "6c", 0, 0, 0.1395], ["Ni", "6c", 0, 0, 0.333], ["Pd", "3b", 0, 0, 0.5], ["Pd", "18h", 0.1659, 0.8341, 0.2544]], "relaxed_in": "r²SCAN", "starting_structure": "a calculated one from the Open Quantum Materials Database"}, "values": {"log_moment_slope_with_log_volume": 1.54, "hydrostatic_bulk_modulus_GPa": 111}, "ground_state": {"method": "r²SCAN", "program": "dft", "energy_above_hull_meV_per_atom": 64, "magnetic_order": "antiferromagnetic", "kind_of_order_is_decided_in_this_method": false}, "notes_on_the_results": {"notes": ["With 2% less and more volume (steps of 0.02 in ln V), and the shape and atoms relaxed, in the same magnetic order, the pressure changes by +2.33 and −2.10 GPa, which is a bulk modulus of 111 GPa. Each 1% of volume changes a by 0.34% and c by 0.31%.", "The integral of the spin density's size, which is 0.23 μB per atom, changes by −3.13% when squeezed and by +3.02% when stretched, so d ln m/d ln V is 1.54.", "The remaining notes are on the crystal's structure and ground state.", "The magnetic order is undecided, since the lowest states are too close to rank with confidence."]}, "run_times": {"this_property": ["r²SCAN relaxation in a fixed cell, 5 runs (24 atoms, 256 k-points, spin-polarised): from 95 s (1 step) to 3.3 min (3 steps) on 16 vCPUs (Intel Xeon), summing to 11 min."]}}